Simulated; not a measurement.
{"film": "amorphous InGaZnO₄ of low density (5.53 g/cm³)", "defect": "one added H", "series": "Added H atoms in amorphous InGaZnO₄ of low density (5.53 g/cm³), from site to site", "method": "Plane-wave PAW DFT in our DFT code, at the one k-point (¼, ¼, ¼) and at the film's own fixed lattice. r²SCAN found the structures, with the middle of a smooth cutoff at 330 eV in the searches and then at 540 eV. HSE06, DD-PBE0 and HISS are single points at those structures, at 510 eV. DD-PBE0 has 1/ε∞ = 0.292 of exact exchange, by the film's calculated ε∞, and HISS is a double range-separated hybrid. An even number of electrons was relaxed without spin, and then tested for a lower magnetic state in r²SCAN, but in the hybrids only at saddles with a narrow gap. \"HSE06, relaxed\" is no single point, but has each structure converged again in HSE06. At each charge DFT relaxed starting structures about the site, and for a full shell that stayed there a learned potential proposed more. The lowest form at the site was taken, which needn't be the lowest in the cell. Where hops were searched, it then settled, step by step, into any lower minimum that it reaches with its electrons kept, either over less than 0.2 eV or, if that minimum is no hop away, by a way no higher than its lowest hop. Values are for the settled form unless they say otherwise. H was searched throughout one sphere, of radius 3.5 Å about an O, so its forms lie at different places. At +1 it's a hydroxyl. At −1 it was searched as H⁻ on metal, and separately as a hydroxyl beside two electrons that metals trap within 4.2 Å of the H, and a level takes the lower of those in each method unless it says otherwise. That second search mostly began by drawing two metals together as the O between them made way. It had no learned potential, hops or settling, so how fast its form arises is unknown, and charge 0 wasn't started from it. A hop moves an O or H by over 1.5 Å to another site, or changes what an H is bonded to. It keeps any trapped electrons at every minimum and saddle on its way, and in r²SCAN has a barrier back of at least 0.15 eV. Its barrier is r²SCAN's highest saddle over the start, with no zero-point energy or correction for images. Where it has several, those within 0.1 eV of that one were tested too, and some lower ones, as where its prefactor is large. Its rate adds the waiting time over any of them that lengthens the wait by a quarter or more in some method. An untested one may still be the slowest. A rate is along that one way, and counts no time in any minimum but the start. A hop's end may fall further. A single hop may be undone, so these aren't the activation energies of diffusion. Climbing-image nudged elastic bands (NEBs) ran towards the likeliest neighbouring minima. A saddle was sought at each hump, and any that converged was relaxed down both sides, until saddles, or NEBs with no hump, joined the two ends, or a few rounds had run. The lowest hops found are given, with each sort of end in turn. Rates are from harmonic transition-state theory with quantum modes and no thermal expansion, times Skodje and Truhlar's tunnelling factor for a parabolic barrier. A prefactor is one saddle's rate divided by exp(−barrier/kT), so it includes the zero-point energy, which the barrier leaves out. Every method's rate has r²SCAN's prefactor, in which any other mode within 15 cm⁻¹ of zero counts as 15. The modes are the whole cell's, at the lower cutoff. Structures and charges are r²SCAN's. In, Ga and Zn count as bonded to O within 2.65, 2.35 and 2.5 Å, and to H within 2.45, 2.2 and 2.25. A bond to O is broken or made if it passes that by 0.15 Å on both sides. Coordinates are in Å from the O, the vacant site, the H or the middle of two H.", "film's_making": "The film is modelled by 8 cubic, periodic and stoichiometric cells of 168 atoms, with no surface and no hydrogen of their own. A learned potential cooled each from a melt, at 10 K/ps from 1,900 to 700 K, in a swollen box that it then released, which left it less dense, with wider voids. r²SCAN relaxed the cells to zero pressure, though a cube keeps a shear stress of about 1 GPa, and aged them: it put a vacancy (neutral, and +2) or a proton at each O, or a hydride beside each metal atom, relaxed, undid that and relaxed again, and kept any form that was over 0.04 eV lower with no O–O or metal–metal bond. A wider search can still find lower ones. A sputtered or ALD film isn't made so, and its structure may differ.", "known_errors": "At 34 sites r²SCAN's search was repeated with twice the effort and another seed. Of their 50 lowest barriers, 37 stayed within 0.05 eV. The rest moved by a median of 24%, and three several-fold, mostly as the defect began in another form. At the full cutoff and with opposite finite differences, 12 hops' r²SCAN prefactors moved by 0.08 of a decade (root mean square; 20%), but the harmonic approximation itself wasn't tested. Converged again in cells eight times as large, in r²SCAN at the lower cutoff, 61 barriers moved by 0.10 eV (root mean square; 12% of their mean), and most where the defect rearranges the film widely. Nine more had saddles whose filled level lay over r²SCAN's conduction edge or within 0.3 eV of it, and at least four of those ionised. Even with their electrons kept at the defect, the nine fell by 25% on average (17% in HSE06 at those structures), and two by over 75%. At the same structures, 31 r²SCAN barriers differed in VASP by 0.05 eV (root mean square; 6%). Against the RPA at the same structures, 36 barriers of defects with H were on average 12% lower in r²SCAN, and 7 to 8% in HSE06 and DD-PBE0, while HISS's scattered by 12%. For 24 of bare vacancies, the root mean square difference was 5% in HSE06 and DD-PBE0, 10% in r²SCAN and 14% in HISS. ", "lab_check": "We found no measurement of single hops in a film, or of H⁻'s, so only H⁺'s long-range diffusion was tested. For H⁺ in crystalline In₂O₃, HSE06's diffusivity at 450 °C was 6 times the measured one, within our bar of 30 times, but its activation energy was 44% (0.21 eV) too high, which misses our bar of 25%. In amorphous InGaZnO₄, HSE06's diffusivity (a geometric mean of eight cells) was off from four measured ones by a factor of 12 (from the logarithms' root mean square), within the bar of 30, being about 12 times too low at 100 °C and 19 times too high at 400. Its activation energy was 54% (0.44 eV) over the slope through those four, which misses the bar of 25%, and the other methods' were 46 to 68% over. The search was widened after the first comparison, in which HSE06 had a factor of 14 and 61%. The four are from one study, by way of a later paper's figure, of films rich in H whose ratio we took to be 1:1:1, and don't lie on one line: deuterium's slope up to 200 °C is 0.89 eV, and H's from 300 °C is 1.29. In crystalline ZnO, where we set no bar as measured slopes disagree, HSE06's diffusivity at 300 °C was about 85 times two measured ones, which traps may lower. Models of films' anneals and transistors' drift that were built on like calculations have missed their tests against measurements.", "cell": {"atoms": "In24 Ga24 Zn24 O96", "side_Å": 12.94, "film's_density_g/cm³": 5.53}, "site": "cell 2, site 116, an O that was chosen at random, apart from its cell's others", "charges": [{"charge": "+1", "start": {"hydrogen_is": "a hydroxyl", "hydrogen": [{"nearest_O_Å": 0.967, "next_O_Å": 2.46, "between_those_O_Å": 2.98, "nearest_O's_metals": "Ga at 1.98 Å (5 O), Zn at 2.04 Å (5 O), Ga at 2.26 Å (5 O)", "Bader_charge_e": 0.59}]}, "search": "19 relaxations at neighbouring places, 23 NEBs and 28 saddles", "hops": [{"hop": "the proton moves to another O", "saddles_on_the_way": 1, "H_moves_Å": [1.29], "film's_change": {"furthest_move": "Zn by 0.59 Å", "move_over_0.5_Å": "1 Zn", "bonds_broken": "1 Zn–O", "bonds_made": "1 Zn–O"}, "saddle": {"its_unstable_mode_moves_most": "H", "hydrogen": [{"nearest_O_Å": 1.183, "next_O_Å": 1.27, "between_those_O_Å": 2.36, "nearest_O's_metals": "Zn at 1.99 Å (5 O), Ga at 2.01 Å (5 O), In at 2.29 Å (6 O)", "Bader_charge_e": 0.62}], "atoms_within_3.5_Å_of_the_moving_H_xyz": "H 0.00 0.00 0.00; O 0.70 0.76 0.58; O -1.01 -0.19 -0.75; Ga -1.03 1.73 0.26; O 1.89 -0.70 -1.50; Zn -0.25 -0.34 -2.56; In 2.63 -0.49 0.57; Zn 0.75 1.21 2.52; Ga -2.83 -0.68 -0.41; O -2.59 1.01 1.01; O 1.68 -2.31 1.36; Zn 2.39 1.13 -2.04; O -1.52 2.78 -1.18; O -0.46 2.93 1.69", "imaginary_wavenumber_cm⁻¹": 962}, "end": {"hydrogen_is": "a hydroxyl", "hydrogen": [{"nearest_O_Å": 0.994, "next_O_Å": 1.74, "between_those_O_Å": 2.53, "nearest_O's_metals": "Zn at 2.01 Å (5 O), Ga at 2.14 Å (5 O), In at 2.31 Å (6 O)", "Bader_charge_e": 0.62}]}, "end_over_the_start_eV": {"r²SCAN": 0.42, "HSE06": 0.4, "DD-PBE0": 0.4, "HISS": 0.41, "HSE06, relaxed": 0.4}, "barrier_eV": {"r²SCAN": 0.58, "HSE06": 0.58, "DD-PBE0": 0.59, "HISS": 0.64, "HSE06, relaxed": 0.58}, "barrier's_range_across_methods": {"eV": 0.06, "percent_of_their_mean": 11}, "zero-point_change_eV": -0.12, "rates": {"100 °C": {"prefactor_THz": 140.0, "log10_of_the_rate_per_second": {"r²SCAN": 6.4, "HSE06": 6.4, "DD-PBE0": 6.1, "HISS": 5.5, "HSE06, relaxed": 6.3}, "range_in_decades": 0.9, "H's_rate_over_D's": 3.2}, "250 °C": {"prefactor_THz": 46.0, "log10_of_the_rate_per_second": {"r²SCAN": 8.1, "HSE06": 8.1, "DD-PBE0": 8.0, "HISS": 7.5, "HSE06, relaxed": 8.1}, "range_in_decades": 0.6, "H's_rate_over_D's": 2.5}, "400 °C": {"prefactor_THz": 26.0, "log10_of_the_rate_per_second": {"r²SCAN": 9.1, "HSE06": 9.1, "DD-PBE0": 9.0, "HISS": 8.6, "HSE06, relaxed": 9.1}, "range_in_decades": 0.5, "H's_rate_over_D's": 2.1}}}, {"hop": "the proton moves to another O", "saddles_on_the_way": 1, "H_moves_Å": [1.47], "film's_change": {"furthest_move": "Ga by 0.29 Å"}, "saddle": {"its_unstable_mode_moves_most": "H", "hydrogen": [{"nearest_O_Å": 1.221, "next_O_Å": 1.29, "between_those_O_Å": 2.49, "nearest_O's_metals": "Ga at 1.94 Å (4 O), Zn at 2.06 Å (4 O), In at 2.30 Å (6 O)", "Bader_charge_e": 0.62}], "atoms_within_3.5_Å_of_the_moving_H_xyz": "H 0.00 0.00 0.00; O 1.17 -0.11 -0.31; O -1.24 0.35 0.10; Zn -0.97 0.31 -1.90; O 0.62 1.85 1.59; Zn 1.72 1.77 -0.96; Ga -1.22 2.16 1.12; In 2.15 0.25 1.74; Ga 1.96 -1.14 -1.75; O 0.26 1.86 -2.25; O -1.39 -1.55 -2.35; O 1.17 -1.63 2.42; Ga -3.13 -0.11 0.55; Zn 0.07 -2.96 1.83", "imaginary_wavenumber_cm⁻¹": 1136}, "end": {"hydrogen_is": "a hydroxyl", "hydrogen": [{"nearest_O_Å": 0.989, "next_O_Å": 1.94, "between_those_O_Å": 2.89, "nearest_O's_metals": "Ga at 1.97 Å (4 O), Zn at 2.08 Å (4 O), In at 2.35 Å (6 O)", "Bader_charge_e": 0.61}]}, "end_over_the_start_eV": {"r²SCAN": 0.44, "HSE06": 0.45, "DD-PBE0": 0.47, "HISS": 0.5, "HSE06, relaxed": 0.46}, "barrier_eV": {"r²SCAN": 0.68, "HSE06": 0.73, "DD-PBE0": 0.77, "HISS": 0.87, "HSE06, relaxed": 0.73}, "barrier's_range_across_methods": {"eV": 0.2, "percent_of_their_mean": 26}, "zero-point_change_eV": -0.15, "rates": {"100 °C": {"prefactor_THz": 740.0, "log10_of_the_rate_per_second": {"r²SCAN": 5.7, "HSE06": 5.1, "DD-PBE0": 4.5, "HISS": 3.1, "HSE06, relaxed": 5.0}, "range_in_decades": 2.7, "H's_rate_over_D's": 4.8}, "250 °C": {"prefactor_THz": 170.0, "log10_of_the_rate_per_second": {"r²SCAN": 7.7, "HSE06": 7.2, "DD-PBE0": 6.8, "HISS": 5.8, "HSE06, relaxed": 7.2}, "range_in_decades": 1.9, "H's_rate_over_D's": 3.2}, "400 °C": {"prefactor_THz": 78.0, "log10_of_the_rate_per_second": {"r²SCAN": 8.8, "HSE06": 8.5, "DD-PBE0": 8.1, "HISS": 7.3, "HSE06, relaxed": 8.4}, "range_in_decades": 1.5, "H's_rate_over_D's": 2.5}}}, {"hop": "the proton moves to another O", "saddles_on_the_way": 1, "H_moves_Å": [2.48], "film's_change": {"furthest_move": "Zn by 0.54 Å", "move_over_0.5_Å": "1 Zn"}, "saddle": {"its_unstable_mode_moves_most": "H", "hydrogen": [{"nearest_O_Å": 1.156, "next_O_Å": 1.31, "between_those_O_Å": 2.44, "nearest_O's_metals": "Ga at 1.83 Å (4 O), In at 2.16 Å (6 O)", "Bader_charge_e": 0.63}], "atoms_within_3.5_Å_of_the_moving_H_xyz": "H 0.00 0.00 0.00; O 0.02 -0.56 -1.01; O -0.05 0.91 0.94; Zn 0.92 2.06 -0.15; O -2.42 -0.45 0.55; Ga -1.80 1.03 1.57; In -2.10 -0.80 -1.40; Ga 1.18 -1.87 -1.54; O 2.88 1.29 0.54; O -0.52 2.64 -1.73; O 0.44 -2.77 1.80", "imaginary_wavenumber_cm⁻¹": 593}, "end": {"hydrogen_is": "a hydroxyl", "hydrogen": [{"nearest_O_Å": 0.974, "next_O_Å": 2.33, "between_those_O_Å": 2.82, "nearest_O's_metals": "Ga at 1.90 Å (4 O), In at 2.35 Å (6 O)", "Bader_charge_e": 0.61}]}, "end_over_the_start_eV": {"r²SCAN": 0.34, "HSE06": 0.35, "DD-PBE0": 0.36, "HISS": 0.42, "HSE06, relaxed": 0.35}, "barrier_eV": {"r²SCAN": 0.7, "HSE06": 0.67, "DD-PBE0": 0.68, "HISS": 0.7, "HSE06, relaxed": 0.67}, "barrier's_range_across_methods": {"eV": 0.04, "percent_of_their_mean": 5}, "zero-point_change_eV": -0.1, "rates": {"100 °C": {"prefactor_THz": 190.0, "log10_of_the_rate_per_second": {"r²SCAN": 4.8, "HSE06": 5.3, "DD-PBE0": 5.0, "HISS": 4.8, "HSE06, relaxed": 5.3}, "range_in_decades": 0.5, "H's_rate_over_D's": 3.7}, "250 °C": {"prefactor_THz": 70.0, "log10_of_the_rate_per_second": {"r²SCAN": 7.1, "HSE06": 7.4, "DD-PBE0": 7.3, "HISS": 7.1, "HSE06, relaxed": 7.4}, "range_in_decades": 0.3, "H's_rate_over_D's": 2.6}, "400 °C": {"prefactor_THz": 40.0, "log10_of_the_rate_per_second": {"r²SCAN": 8.4, "HSE06": 8.6, "DD-PBE0": 8.5, "HISS": 8.4, "HSE06, relaxed": 8.6}, "range_in_decades": 0.3, "H's_rate_over_D's": 2.2}}}]}, {"charge": "−1", "start": {"hydrogen_is": "H on metal", "hydrogen": [{"nearest_O_Å": 2.554, "its_metals": "Zn at 1.60 Å (3 O), Zn at 2.04 Å (5 O)", "Bader_charge_e": -0.43}]}, "search": "22 relaxations at neighbouring places, 16 NEBs and 20 saddles", "ionising": "It can give electrons to the conduction band, as it becomes a hydroxyl. In r²SCAN the lowest such way found has its top 0.97 eV over the start. That is only an upper bound, and has no rate, since the band lies well over its true edge at this k-point.", "hops": [{"hop": "H moves among the metals", "saddles_on_the_way": 2, "H_moves_Å": [1.68], "film's_change": {"furthest_move": "Zn by 1.59 Å", "move_over_0.5_Å": "3 Zn and 2 O", "bonds_broken": "3 Zn–O", "bonds_made": "1 In–O and 3 Zn–O"}, "saddle": {"its_unstable_mode_moves_most": "H", "hydrogen": [{"nearest_O_Å": 2.561, "its_metals": "Zn at 1.57 Å (3 O)", "Bader_charge_e": -0.39}], "atoms_within_3.5_Å_of_the_moving_H_xyz": "H 0.00 0.00 0.00; Zn 1.12 -1.10 0.13; Zn 0.78 0.85 -2.29; O -0.28 2.10 -1.44; Ga -2.05 1.58 -1.07; O -2.70 0.75 0.49; O 2.77 -0.21 0.66; O 0.65 -2.65 -0.90; Zn -1.61 1.91 1.86; O -2.27 0.02 -2.13; Zn -0.16 -1.24 2.89; O 0.96 -2.43 1.81; O -1.21 0.41 3.01; Ga -3.02 -0.93 1.15; O -1.85 -2.19 1.85; In -0.65 -3.39 0.56", "imaginary_wavenumber_cm⁻¹": 175}, "end": {"hydrogen_is": "H on metal", "hydrogen": [{"nearest_O_Å": 2.537, "its_metals": "Zn at 1.64 Å (3 O), Zn at 1.69 Å (3 O)", "Bader_charge_e": -0.42}]}, "end_over_the_start_eV": {"r²SCAN": 0.06, "HSE06": 0.07, "DD-PBE0": 0.07, "HISS": 0.01, "HSE06, relaxed": 0.06}, "barrier_eV": {"r²SCAN": 0.27, "HSE06": 0.31, "DD-PBE0": 0.32, "HISS": 0.27, "HSE06, relaxed": 0.3}, "barrier's_range_across_methods": {"eV": 0.04, "percent_of_their_mean": 15}, "zero-point_change_eV": -0.03, "rates": {"100 °C": {"prefactor_THz": 8.5, "log10_of_the_rate_per_second": {"r²SCAN": 9.2, "HSE06": 8.7, "DD-PBE0": 8.6, "HISS": 9.2, "HSE06, relaxed": 8.9}, "range_in_decades": 0.6, "H's_rate_over_D's": 1.2}, "250 °C": {"prefactor_THz": 8.0, "log10_of_the_rate_per_second": {"r²SCAN": 10.3, "HSE06": 9.9, "DD-PBE0": 9.8, "HISS": 10.3, "HSE06, relaxed": 10.1}, "range_in_decades": 0.4, "H's_rate_over_D's": 1.2}, "400 °C": {"prefactor_THz": 7.8, "log10_of_the_rate_per_second": {"r²SCAN": 10.8, "HSE06": 10.6, "DD-PBE0": 10.5, "HISS": 10.9, "HSE06, relaxed": 10.7}, "range_in_decades": 0.3, "H's_rate_over_D's": 1.2}}}, {"hop": "H moves among the metals", "saddles_on_the_way": 1, "H_moves_Å": [3.74], "film's_change": {"furthest_move": "Zn by 1.02 Å", "move_over_0.5_Å": "1 Zn", "bonds_broken": "1 Zn–O"}, "saddle": {"its_unstable_mode_moves_most": "H", "hydrogen": [{"nearest_O_Å": 2.225, "its_metals": "Zn at 1.53 Å (2 O)", "Bader_charge_e": -0.32}], "atoms_within_3.5_Å_of_the_moving_H_xyz": "H 0.00 0.00 0.00; Zn 0.61 -1.01 0.97; O -0.80 2.07 -0.15; Zn 0.19 1.65 -1.72; O -0.43 -0.04 -2.65; O 2.24 1.38 -0.84; O -0.04 -2.75 0.58; Ga -2.49 1.44 0.29; O 2.05 -0.29 2.07; O -2.87 -0.11 -0.77; Ga 0.56 -1.58 -2.92", "imaginary_wavenumber_cm⁻¹": 180}, "end": {"hydrogen_is": "H on metal", "hydrogen": [{"nearest_O_Å": 2.383, "its_metals": "Zn at 1.62 Å (2 O), Ga at 1.92 Å (4 O)", "Bader_charge_e": -0.43}]}, "end_over_the_start_eV": {"r²SCAN": 0.53, "HSE06": 0.5, "DD-PBE0": 0.5, "HISS": 0.49, "HSE06, relaxed": 0.49}, "barrier_eV": {"r²SCAN": 0.79, "HSE06": 0.78, "DD-PBE0": 0.78, "HISS": 0.74, "HSE06, relaxed": 0.78}, "barrier's_range_across_methods": {"eV": 0.05, "percent_of_their_mean": 7}, "zero-point_change_eV": -0.01, "rates": {"100 °C": {"prefactor_THz": 21.0, "log10_of_the_rate_per_second": {"HSE06": 2.8, "DD-PBE0": 2.8, "HISS": 3.4, "HSE06, relaxed": 2.8}, "range_in_decades": 0.6, "H's_rate_over_D's": 1.2}, "250 °C": {"prefactor_THz": 24.0, "log10_of_the_rate_per_second": {"HSE06": 5.8, "DD-PBE0": 5.9, "HISS": 6.3, "HSE06, relaxed": 5.9}, "range_in_decades": 0.4, "H's_rate_over_D's": 1.2}, "400 °C": {"prefactor_THz": 25.0, "log10_of_the_rate_per_second": {"HSE06": 7.5, "DD-PBE0": 7.6, "HISS": 7.9, "HSE06, relaxed": 7.6}, "range_in_decades": 0.3, "H's_rate_over_D's": 1.2}}, "notes": ["At the saddle, in r²SCAN, the highest filled level lies over the conduction edge or within 0.3 eV of it, so in a larger cell the band may take its electrons."]}]}], "note_on_the_runs": "A run of rough relaxations has up to four, with the time of all and the steps of the longest.", "run_times": ["rough r²SCAN relaxations of a search, in our DFT code, 11 runs (169 atoms): 110 to 582 s each on 8 vCPUs (AMD EPYC).", "rough r²SCAN bands, with their saddles and descents, in our DFT code, 39 runs (169 atoms): 98 to 1,908 s each on 8 vCPUs (AMD EPYC, Intel Xeon).", "r²SCAN saddle search and single point, in our DFT code, 6 runs (169 atoms): 208 to 509 s each on 8 vCPUs (AMD EPYC).", "single points in HSE06, DD-PBE0, HISS, with the search for lower states, in our DFT code, 10 runs (169 atoms): 38 to 91 s each on one H200.", "HSE06 saddle search and single point, in our DFT code, 5 runs (169 atoms): 26 to 40 s each on one H200.", "r²SCAN relaxation and single point, in our DFT code, 5 runs (169 atoms): 200 to 339 s each on 8 vCPUs (AMD EPYC, Intel Xeon).", "HSE06 relaxation and single point, in our DFT code, 5 runs (169 atoms): 21 to 32 s each on one H200.", "the whole cell's rough r²SCAN force constants, by finite differences, in our DFT code, 6 runs (169 atoms): 168 to 211 s each on one H200.", "the whole cell's rough r²SCAN force constants, by finite differences, in our DFT code (169 atoms): 200 s on one H100."]}